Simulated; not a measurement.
{"formula": "Lu2Ti2O7", "space_group": "C2/m", "property": "infrared spectrum", "method": {"name": "r²SCAN, from the harmonic vibrations at Γ and the Born charges", "program": "dft", "known_error": "In our tests of r²SCAN on 200 measured infrared and Raman lines of 41 crystals, half of the frequencies were within 1.6% and nine in ten within 7%, soft ones worst, but no intensity was compared with a measurement."}, "notes": ["By symmetry, the optical modes are 8Ag + 7Bg, seen in Raman spectra alone; and 6Au + 9Bu, seen in infrared spectra alone.", "Only a few kinds of bond are examined in naming a mode's motion, so it may also stretch others.", "The lines are at their harmonic, transverse frequencies. Stability away from Γ wasn't calculated. Intensities are areas, averaged over directions and for a mole of the formula as it's written. A relative one has the largest as 100, and is null where symmetry forbids the line. Brackets give the direction of the field that is absorbed. Only the main shares of the kinetic energy are given.", "The remaining notes are on the crystal's structure and ground state.", "In a wide-gap oxide of Ti, V, Nb, Ta, Mo or W, the gap in r²SCAN is typically 0 to 15% below the measured edge of absorption, by our tests."], "caution": "Some of these results are doubtful; see the notes after them.", "structure": {"cell": {"a": 6.604, "b": 9.221, "c": 5.217, "beta": 100.91}, "sites": [["Lu", "4g", 0, 0.3115, 0], ["Ti", "4i", 0.2488, 0, 0.3995], ["O", "2c", 0, 0, 0.5], ["O", "4i", 0.4271, 0, 0.7246], ["O", "8j", 0.2315, 0.1658, 0.2053]], "relaxed_in": "r²SCAN", "starting_structure": "a calculated one from the Alexandria database"}, "values": {"infrared_active_lines": 15, "strongest_line_cm-1": 621, "its_intensity_km_per_mol": 2958, "total_intensity_km_per_mol": 13551, "highest_polar_longitudinal_frequency_cm-1": 947, "lines": [{"frequency_cm-1": 103, "symmetry": "Bg", "relative_intensity": null, "raman_active": true, "kinetic_energy": "Lu 87%"}, {"frequency_cm-1": 114, "symmetry": "Bg", "relative_intensity": null, "raman_active": true, "kinetic_energy": "O 68%, Ti 17%, Lu 15%", "motion": "turns Ti₂O₇ groups"}, {"frequency_cm-1": 135, "symmetry": "Bu (⊥ b)", "relative_intensity": 9, "raman_active": false, "kinetic_energy": "Ti 48%, O 41%", "motion": "bends Ti₂O₇ groups"}, {"frequency_cm-1": 136, "symmetry": "Ag", "relative_intensity": null, "raman_active": true, "kinetic_energy": "Lu 88%"}, {"frequency_cm-1": 156, "symmetry": "Bu (⊥ b)", "relative_intensity": 2, "raman_active": false, "kinetic_energy": "O 57%, Ti 24%, Lu 19%"}, {"frequency_cm-1": 158, "symmetry": "Au (∥ b)", "relative_intensity": 4, "raman_active": false, "kinetic_energy": "O 73%, Lu 17%"}, {"frequency_cm-1": 158, "symmetry": "Bg", "relative_intensity": null, "raman_active": true, "kinetic_energy": "Lu 88%"}, {"frequency_cm-1": 197, "symmetry": "Au (∥ b)", "relative_intensity": 0, "raman_active": false, "kinetic_energy": "O 97%", "motion": "bends Ti₂O₇ groups"}, {"frequency_cm-1": 235, "symmetry": "Bu (⊥ b)", "relative_intensity": 31, "raman_active": false, "kinetic_energy": "O 69%, Lu 27%"}, {"frequency_cm-1": 257, "symmetry": "Ag", "relative_intensity": null, "raman_active": true, "kinetic_energy": "O 74%, Ti 16%", "motion": "turns Ti₂O₇ groups"}, {"frequency_cm-1": 268, "symmetry": "Bu (⊥ b)", "relative_intensity": 12, "raman_active": false, "kinetic_energy": "O 88%", "motion": "bends Ti₂O₇ groups"}, {"frequency_cm-1": 280, "symmetry": "Au (∥ b)", "relative_intensity": 10, "raman_active": false, "kinetic_energy": "O 57%, Ti 25%, Lu 17%", "motion": "stretches Lu–O"}, {"frequency_cm-1": 306, "symmetry": "Ag", "relative_intensity": null, "raman_active": true, "kinetic_energy": "O 80%, Ti 20%", "motion": "bends Ti₂O₇ groups"}, {"frequency_cm-1": 314, "symmetry": "Bu (⊥ b)", "relative_intensity": 29, "raman_active": false, "kinetic_energy": "O 65%, Ti 23%", "motion": "bends Ti₂O₇ groups"}, {"frequency_cm-1": 343, "symmetry": "Bg", "relative_intensity": null, "raman_active": true, "kinetic_energy": "O 56%, Ti 39%", "motion": "stretches Lu–O"}, {"frequency_cm-1": 346, "symmetry": "Ag", "relative_intensity": null, "raman_active": true, "kinetic_energy": "Ti 60%, O 39%", "motion": "bends Ti₂O₇ groups"}, {"frequency_cm-1": 375, "symmetry": "Bg", "relative_intensity": null, "raman_active": true, "kinetic_energy": "O 85%", "motion": "bends Ti₂O₇ groups"}, {"frequency_cm-1": 381, "symmetry": "Au (∥ b)", "relative_intensity": 5, "raman_active": false, "kinetic_energy": "O 89%", "motion": "bends Ti₂O₇ groups"}, {"frequency_cm-1": 405, "symmetry": "Ag", "relative_intensity": null, "raman_active": true, "kinetic_energy": "O 59%, Ti 39%", "motion": "stretches Lu–O"}, {"frequency_cm-1": 412, "symmetry": "Bu (⊥ b)", "relative_intensity": 48, "raman_active": false, "kinetic_energy": "O 90%", "motion": "bends Ti₂O₇ groups"}, {"frequency_cm-1": 426, "symmetry": "Bg", "relative_intensity": null, "raman_active": true, "kinetic_energy": "O 98%", "motion": "stretches Lu–O"}, {"frequency_cm-1": 505, "symmetry": "Ag", "relative_intensity": null, "raman_active": true, "kinetic_energy": "O 67%, Ti 33%", "motion": "bends Ti₂O₇ groups"}, {"frequency_cm-1": 543, "symmetry": "Au (∥ b)", "relative_intensity": 18, "raman_active": false, "kinetic_energy": "O 87%", "motion": "bends Ti₂O₇ groups"}, {"frequency_cm-1": 594, "symmetry": "Bu (⊥ b)", "relative_intensity": 60, "raman_active": false, "kinetic_energy": "O 79%, Ti 20%", "motion": "stretches Ti–O"}, {"frequency_cm-1": 621, "symmetry": "Bu (⊥ b)", "relative_intensity": 100, "raman_active": false, "kinetic_energy": "O 74%, Ti 26%", "motion": "stretches Ti–O"}, {"frequency_cm-1": 658, "symmetry": "Au (∥ b)", "relative_intensity": 94, "raman_active": false, "kinetic_energy": "O 76%, Ti 24%", "motion": "stretches Ti–O antisymmetrically"}, {"frequency_cm-1": 671, "symmetry": "Ag", "relative_intensity": null, "raman_active": true, "kinetic_energy": "O 79%, Ti 21%", "motion": "stretches Ti–O antisymmetrically"}, {"frequency_cm-1": 716, "symmetry": "Bg", "relative_intensity": null, "raman_active": true, "kinetic_energy": "O 74%, Ti 25%", "motion": "stretches Ti–O antisymmetrically"}, {"frequency_cm-1": 798, "symmetry": "Ag", "relative_intensity": null, "raman_active": true, "kinetic_energy": "O 95%", "motion": "stretches Ti–O"}, {"frequency_cm-1": 857, "symmetry": "Bu (⊥ b)", "relative_intensity": 35, "raman_active": false, "kinetic_energy": "O 97%", "motion": "stretches Ti–O antisymmetrically"}]}, "ground_state": {"method": "r²SCAN", "program": "dft", "energy_above_hull_meV_per_atom": 21, "magnetic_order": "none"}, "notes_on_the_results": {"notes": ["The second strongest line, at 658 cm⁻¹, is 94% as strong as the strongest, so a small error could make them change places.", "The Born charges, as means over directions and each element's atoms, are 3.91 for Lu, 4.63 for Ti and −2.44 for O. A line's dipole needn't follow from the mean Born charges, since their principal values run from −6.30 to −0.86 for O.", "The remaining notes are on the crystal's structure and ground state.", "The crystal lies 21 meV per atom above another structure of this formula, one built by analogy with a form of Tb₂Ti₂O₇, in space group P2_1."]}, "run_times": {"this_property": ["r²SCAN DFPT Γ-point phonons, permittivity and Born charges with their ground state (11 atoms, 64 k-points, further k-points of its own for the field's response): 17 s on 16 vCPUs (AMD EPYC)."]}}